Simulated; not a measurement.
{"formula": "C15H20N2O2", "space_group": "C2", "property": "spin–orbit splittings at the band edges", "method": {"name": "r²SCAN with spin–orbit coupling", "program": "dft", "known_error": "In our tests on 11 semiconductors with no atom heavier than tellurium, r²SCAN's split-off energies were typically 5% under the measured ones (in Carrier and Wei, arXiv:cond-mat/0403409), while its gaps are usually too narrow, and its spin splittings have had only one test against measurement (Sakano et al., arXiv:1205.3005)."}, "notes": ["The bands, and so the gap, were made self-consistent with spin–orbit coupling, with no atom moved.", "Coordinates of k are in the reciprocal axes of the conventional cell.", "The remaining notes are on the crystal's structure and ground state.", "In a crystal of molecules, the gap in r²SCAN+rVV10 was typically 35 to 45% narrower than by G₀W₀ in our tests."], "values": {"r²SCAN_gap_without_the_coupling_eV": 3.22, "r²SCAN_gap_with_the_coupling_eV": 3.22, "valence_top_at": "zone-boundary point k = (1, 0, 0)", "conduction_bottom_at": "Γ", "valence_spin_splitting_meV": 0, "valence_spin_splitting_coefficient_α_eV_Å": "under 0.05", "conduction_spin_splitting_meV": 0, "conduction_spin_splitting_coefficient_α_eV_Å": "under 0.05"}, "structure": {"cell": {"a": 14.192, "b": 11.863, "c": 8.654, "beta": 113.62}, "sites": [["C", "4c", 0.0851, 0, 0.2336], ["C", "4c", 0.0937, 0.7966, 0.3305], ["C", "4c", 0.1172, 0.2909, 0.4627], ["C", "4c", 0.1504, 0.308, 0.057], ["C", "4c", 0.146, 0.8935, 0.2859], ["C", "4c", 0.1707, 0.2785, 0.3461], ["C", "4c", 0.1668, 0.6993, 0.4271], ["C", "4c", 0.1738, 0.0469, 0.7928], ["C", "4c", 0.1943, 0.2789, 0.6475], ["C", "4c", 0.1922, 0.7329, 0.7341], ["C", "4c", 0.2308, 0.7376, 0.6076], ["C", "4c", 0.2406, 0.6773, 0.343], ["C", "4c", 0.2582, 0.3841, 0.7046], ["C", "4c", 0.2486, 0.7663, 0.8971], ["C", "4c", 0.251, 0.577, 0.2815], ["H", "4c", 0.0074, 0.9836, 0.1394], ["H", "4c", 0.0341, 0.7617, 0.215], ["H", "4c", 0.0396, 0.3338, 0.1497], ["H", "4c", 0.0497, 0.5882, 0.3149], ["H", "4c", 0.0571, 0.2262, 0.4318], ["H", "4c", 0.0826, 0.4907, 0.905], ["H", "4c", 0.0529, 0.8269, 0.4071], ["H", "4c", 0.0958, 0.5954, 1.0163], ["H", "4c", 0.0791, 0.3732, 0.4417], ["H", "4c", 0.0783, 0.6051, 0.5163], ["H", "4c", 0.0763, 0.0384, 0.3423], ["H", "4c", 0.1152, 0.7016, 0.7059], ["H", "4c", 0.1224, 0.061, 0.1822], ["H", "4c", 0.1257, 0.1175, 0.7971], ["H", "4c", 0.1233, 0.979, 0.7195], ["H", "4c", 0.1502, 0.2687, 0.7247], ["H", "4c", 0.2031, 0.5089, 0.2936], ["H", "4c", 0.2212, 0.4561, 0.7348], ["H", "4c", 0.2174, 0.7626, 0.9924], ["H", "4c", 0.2128, 0.0143, 0.9214], ["O", "4c", 0.0726, 0.5726, 0.8997], ["O", "4c", 0.0917, 0.3433, 0.9119], ["N", "4c", 0.1092, 0.5976, 0.4297], ["N", "4c", 0.1159, 0.3102, 0.1841]], "relaxed_in": "r²SCAN+rVV10", "starting_structure": "a measured one from the Crystallography Open Database"}, "ground_state": {"method": "r²SCAN+rVV10", "program": "dft", "energy_above_hull_meV_per_atom": 146, "magnetic_order": "none"}, "notes_on_the_results": {"notes": ["Without the coupling, neither edge is a threefold level that lies clear of the other bands, so no split-off energy is given.", "Spins at the valence edge: the band's two branches lie within 1 meV of each other. Near the zone-boundary point k = (1, 0, 0) they have no splitting that is linear in k, or one with a coefficient under 0.05 eV Å.", "Spins at the conduction edge: the band's two branches lie within 1 meV of each other. Near Γ they have no splitting that is linear in k, or one with a coefficient under 0.05 eV Å.", "The remaining notes are on the crystal's structure and ground state.", "Its volume ends 6% smaller than in the measured structure from which it began. The calculation leaves out thermal and zero-point expansion."]}, "run_times": {"this_property": ["r²SCAN single point, 2 runs (78 atoms): 23 s (18 k-points) and 65 s (75 k-points) on 16 vCPUs (Intel Xeon).", "r²SCAN single point with band energies, 2 runs (78 atoms, 18 k-points): 10 s (bands at 11 k-points) and 20 s (bands at 45 k-points) on 16 vCPUs (AMD EPYC).", "r²SCAN+SOC single point with band energies (78 atoms, 18 k-points, with a search for the band edges over many further k-points): 86 s on 16 vCPUs (AMD EPYC).", "Together these used 54 vCPU-minutes."]}}